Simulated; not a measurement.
{"formula": "Bi0.5Tb1.5S3", "space_group": "Pnma", "property": "random alloy", "of": {"alloy": "(Bi1-xTbx)2S3", "x": 0.75}, "method": {"name": "r²SCAN+rVV10 on a special quasirandom cell of 120 atoms, at 0 K and without the entropy of mixing; the gap is HSE06's without spin–orbit coupling, self-consistent on one k-point, plus what a dense mesh adds in the end members, and with degenerate band edges averaged", "program": "Our DFT code, and icet 4.0 for the arrangement", "known_error": "In our tests on 56 compounds of Tl, Pb or Bi, HSE06 without spin–orbit coupling missed the measured gap by 0.5 eV on average, and was usually too wide."}, "notes": ["A point with no name holds a band edge of an end member, and in the alloy may lie on a valley's slope.", "Real 4f levels can lie within the gap, and absorb light below it.", "Holding 4f in the core leaves false steps in volume: in our tests on insulators it was about 2% too large with Pr or Nd and 1 to 2% too small with Dy to Tm, against about 0.5% too large with La, Y or Lu. So the end members' difference in size, and the mixing energy that comes from it, can be far off where that difference is small.", "The distances are means over each shared site's 7 nearest atoms.", "Bi is spread evenly over 2 kinds of site, though real atoms may prefer one.", "Tb is calculated as trivalent, with its 4f electrons held in the core, so their moment and levels are left out. Its PAW file is pslibrary's, regenerated with an added f projector that was set by agreement with VASP.", "Coordinates of k are in the reciprocal axes of the conventional cell."], "caution": "Some of these results are doubtful; see the notes after them.", "values": {"band_gap_eV": 1.96, "band_gap_with_spin_orbit_eV": null, "gap_type": "direct", "valence_top_at": "Γ", "conduction_bottom_at": "Γ", "gaps_to_the_conduction_edge_at_other_points_eV": {"near k = (0.33, 0, 0)": 2.15}, "bowing_at_this_x_eV": null, "end_members_gaps_in_this_structure_eV": {"Bi2S3": 1.98}, "mixing_energy_meV_per_atom": 18.2, "interaction_parameter_eV_per_shared_site": 0.243, "formation_energy_eV_per_atom": -1.931, "density_g_per_cm3": 6.57, "volume_Å3_per_atom": 22.19, "volume_above_vegards_law_percent": -0.8, "mean_nearest_neighbour_distances_Å": {"Bi–S": 2.87, "Tb–S": 2.82}}, "structure": {"cell": {"a": 10.741, "b": 3.901, "c": 10.591}, "sites": [[{"Bi": 0.25, "Tb": 0.75}, "4c", -0.0084, 0.25, 0.1851], [{"Bi": 0.25, "Tb": 0.75}, "4c", 0.3114, 0.25, 0.9896], ["S", "4c", 0.0458, 0.25, 0.6277], ["S", "4c", 0.2255, 0.25, 0.3047], ["S", "4c", 0.3806, 0.25, 0.5558]], "relaxed_in": "r²SCAN+rVV10", "starting_structure": "one between the relaxed Bi2S3 and Tb2S3, both begun in the structure of Bi2S3, which is a measured one from the Crystallography Open Database"}, "ground_state": {"method": "r²SCAN+rVV10", "program": "our DFT code", "energy_above_hull_meV_per_atom": 18}, "notes_on_the_results": {"notes": ["Those differ slightly, which adds to the error of any difference between the runs, and can by itself fail a check.", "The gap with spin–orbit coupling isn't given, since our DFT code can't add it with the PAW data that hold the 4f electrons of Tb in the core.", "The bowing has no value, since the end members' structures differ too much. Taken as they stand, the gaps would give −2.60 eV.", "That figure is of the gap at Γ, which is 2.08 eV in Bi2S3 and 1.27 in Tb2S3.", "In the form that it relaxes to, Tb2S3 has a gap of 1.27 eV.", "Tb2S3 keeps this space group, but differs much from Bi2S3 in its atoms' places or its cell's shape, and the mixing energy and Vegard's law are taken from that form.", "The structure is the supercell's average, in Bi2S3's symmetry, and the atoms lie up to 0.33 Å from its sites. A learned potential took the relaxation's first steps, and DFT finished it.", "The formation energy is relative to hcp Tb (taken without spin, though weak 5d moments would lower that metal by about 20 meV per atom in r²SCAN with 4f frozen), rhombohedral Bi and orthorhombic S₈.", "Holding 4f in the core leaves false steps in formation energy from one lanthanide to the next. Gd's and Lu's, with 4f in the valence, are 0.15 and 0.2 too weak on that scale. The steps are smaller in alloys. A frozen 4f shell overstates the lanthanides' contraction. In our r²SCAN tests against measured cells, insulators' volumes were typically 2% too large with Pr or Nd and 1 to 2% too small with Dy to Tm, against 0.5% too large with Y, La or Lu."]}, "run_times": {"this_property": ["Our DFT code, r²SCAN+rVV10 single point, 2 runs (20 atoms): 8 s (12 k-points) and 31 s (20 k-points, spin-polarised) on 4 vCPUs.", "Our DFT code, r²SCAN+rVV10 relaxation (20 atoms, 20 k-points, 7 steps): 17 s on 4 vCPUs (AMD EPYC 9R45).", "Our DFT code, r²SCAN+rVV10 relaxation (20 atoms, 90 k-points, 2 steps): 17 s on 16 vCPUs (AMD EPYC).", "Our DFT code, r²SCAN+rVV10 single point with band energies, 3 runs (20 atoms, 20 k-points): from 5 s (bands at 22 k-points) to 8 s (bands at 59 k-points) on 16 vCPUs (AMD EPYC), summing to 20 s.", "Our DFT code, r²SCAN+rVV10 single point with band energies, 2 runs (20 atoms, 20 k-points, bands at 10 k-points): 9 to 11 s each on 4 vCPUs (AMD EPYC).", "Our DFT code, r²SCAN+rVV10+SOC single point with band energies, 2 runs (20 atoms, 12 k-points): 13 s (bands at 16 k-points) and 18 s (with a search for the band edges over many further k-points) on 16 vCPUs (AMD EPYC).", "The learned potential PET-OMat, first guess at the structure, which DFT may not use (20 atoms): 11 s on 4 vCPUs (Intel Xeon).", "Our DFT code, r²SCAN+rVV10 single point, 4 runs (20 atoms): from 28 s (48 k-points) to 79 s (12 k-points, spin-polarised) on 4 vCPUs (Intel Xeon), summing to 3.4 min.", "Our DFT code, r²SCAN+rVV10 single point, 3 runs (20 atoms): from 11 s (96 k-points) to 19 s (90 k-points) on 16 vCPUs (Intel Xeon), summing to 48 s.", "Our DFT code, r²SCAN+rVV10 relaxation, 4 runs: from 5 s (20 atoms, 24 k-points, 2 steps) to 3.9 min (120 atoms, 2×2×2 k-mesh, 6 steps) on 16 vCPUs (Intel Xeon), summing to 4.3 min.", "Our DFT code, r²SCAN+rVV10 single point with band energies, 3 runs: from 7 s (20 atoms, 72 k-points, bands at 4 k-points) to 36 s (120 atoms, 1 k-point, bands at 2 k-points) on 16 vCPUs (Intel Xeon), summing to 69 s.", "The learned potential PET-OMat, relaxations of the shaken end members, with the choice of their supercell (120 atoms): 31 s on 4 vCPUs (Intel Xeon).", "Our DFT code, HSE06 single point with band energies (20 atoms, 24 k-points, bands at 3 k-points): 21 s on 32 vCPUs (Intel Xeon).", "Our DFT code, HSE06 single point with band energies (20 atoms, 6 k-points, bands at 3 k-points): 68 s on 16 vCPUs (Intel Xeon).", "Our DFT code, HSE06 single point with band energies (20 atoms, 63 k-points, bands at 3 k-points): 4.9 min on 32 vCPUs (Intel Xeon).", "Our DFT code, HSE06 single point with band energies (20 atoms, 6 k-points, bands at 3 k-points): 5.7 min on 16 vCPUs (Intel Xeon).", "icet and the learned potential PET-OMat, search for a special quasirandom structure, and its relaxation to start DFT from (120 atoms): 52 s on 4 vCPUs (Intel Xeon).", "Our DFT code, HSE06 single point with unfolded bands (120 atoms, 1 k-point, bands at 2 k-points): 19 min on 32 vCPUs (Intel Xeon).", "Together these used 17 vCPU-hours.", "Of these, the runs added for a random alloy's supercell (methods run: r²SCAN+rVV10, a learned potential, HSE06) used 17 vCPU-hours.", "A calculation may also rest on runs that weren't added for it.", "Its runs, timed or not, include those on its pure end members."]}}